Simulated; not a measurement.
{"film": "amorphous In–Ga oxide (In:Ga = 1:1)", "defect": "one added H", "method": "Plane-wave PAW DFT in VASP 6.6.1, with the potentials In_d, Ga_d_GW, Zn, O and H, at 450 eV, in a periodic amorphous cell of about 72 metal atoms, made self-consistent at the one k-point (¼, ¼, ¼). Each run begins with a rough one in PBEsol, which in a charged cell gives a BRMIX warning, as it starts from neutral atoms. Every run is a single point at a structure that r²SCAN relaxed in our DFT code, in a cell that a learned potential had quenched. A defect's structure is a minimum from a search about one site. It needn't be the lowest there, nor its charge the stable one. The cell has one defect for about 100 O, and a uniform background cancels any charge. Its O are matched to the perfect film's by the least movement, which also names any vacant site, and a distance from the defect is from the nearest of that site and its H. r²SCAN and LAK are meta-GGAs, and HSE06 is a screened hybrid. A shift is a core electron's binding energy, as XPS sees it, less its element's mean in the perfect cell. An initial-state shift has no hole, and is that of the depth of r²SCAN's 1s level, for the metals too. A shift with the hole comes from the cost in total energy of taking an electron from one atom's O 1s, In 3d, Ga 2p or Zn 2p shell and out of the cell, while the valence electrons relax, without spin, and the atoms and the other core electrons are held. That cost less the 1s level's depth is set against its mean over eight O, or two atoms of that metal, drawn at random from the perfect cell, and the difference is added to the initial-state shift. A defect's cell is aligned with the perfect one on the levels of the half of the atoms that lie furthest from the defect. The atoms described are any hydroxyl's O, the nearest metal to any H on metal and, where electrons are trapped, the nearby metal or pair of metals whose spheres gain most s electrons in r²SCAN. Beside an H, those must also match the metals that hold the electrons in our DFT code. If that leaves no O or no metal, the most changed one is added, which is that within 4 Å whose 1s level the defect moves most, up or down. In, Ga and Zn count as bonded to O within 2.65, 2.35 and 2.5 Å, and to H within 2.45, 2.2 and 2.25, and H to O within 1.3.", "film's_making": "The film is modelled by 8 cubic, periodic and stoichiometric cells of 180 atoms, with no surface and no hydrogen of their own. A learned potential cooled each from a melt, at 10 K/ps from 1,900 to 700 K, at no pressure. r²SCAN relaxed the cells to zero pressure, though a cube keeps a shear stress of about 1 GPa, and aged them: it put a vacancy (neutral, and +2) or a proton at each O, or a hydride beside each metal atom, relaxed, undid that and relaxed again, and kept any form that was over 0.04 eV lower with no O–O or metal–metal bond. A wider search can still find lower ones. A sputtered or ALD film isn't made so, and its structure may differ.", "known_errors": "An initial-state shift can have the wrong sign beside a defect: in our first 450 or so defects, r²SCAN's hole added 0.4 to 1.0 eV at a hydroxyl, and took 0.3 to 1.0 eV from a metal with trapped electrons, 0.2 ± 0.1 from a hydride's metal and 0.1 ± 0.2 from an O beside a vacancy. Beside a charged defect that was alone, with no free carriers, the shifts would be roughly 0.2 eV higher for each positive charge and lower for each negative one, which can be 100% of them, and that isn't added. The few drawn atoms leave the zero of the shifts with a hole unsure by about 0.04 eV, or 8% of a shift of 0.5 eV. In five defects' cells, a cutoff of 600 eV or four k-points moved r²SCAN's shifts by at most 0.01 eV, or 2% of their mean size. Between gases, such shifts were within about 5% of those of PySCF with all electrons, though each metal had only two or three gases. No larger cell was tried, and no second code has repeated a film.", "lab_check": "Against hydroxyls' measured O 1s shifts in eight crystalline hydroxides and oxyhydroxides, r²SCAN's were 14% (0.16 eV) off on average, mostly too small, which passes our bar of 25%. LAK's and HSE06's were 12% off. In amorphous InGaZnO₄, ZnGa₂O₄ and ZnAl₂O₄, seven separations of O 1s from a metal's line, less the same in that metal's own oxide, were 92% (0.23 eV) off in r²SCAN, which misses that bar, though the sources themselves scatter by 0.1 to 0.3 eV. The shifts of metal–metal bonds in GaSe and InSe had the right sign and were 33% too small, but are too few for a test. No shift at a vacancy or a hydride was checked.", "series": "XPS shifts: added H atoms in amorphous In–Ga oxide (In:Ga = 1:1)", "cell": {"name": "cell 7, site 133", "atoms_with_no_defect": "In36 Ga36 O108", "side_Å": 13.26, "film's_density_g/cm³": 6.02}, "charge": "−1", "hydrogen_is": "H on metal", "atoms_within_4_Å_of_the_defect_or_described_below,_by_their_numbers_in_this_cell,_xyz_in_Å": "H 180: 0.00 0.00 0.00; In 1: 0.82 -0.77 1.25; O 146: -0.55 -1.46 -1.99; O 141: -1.14 1.78 1.56; O 178: -2.55 -0.56 0.41; Ga 70: -2.35 1.37 0.18; O 157: 1.63 0.90 -2.08; In 28: -0.33 0.50 -2.74; Ga 69: -1.99 -1.82 -0.89; O 108: 1.41 2.45 0.25; O 133: -2.21 0.87 -1.71; O 150: 1.18 -2.76 0.67; O 147: 2.79 -0.23 1.51; Ga 43: 0.26 3.00 1.49; O 83: 0.25 -1.04 3.26; Ga 59: 2.76 -0.44 -2.54; In 10: 3.28 1.71 0.79; O 90: 3.20 -1.67 -1.23; O 123: -1.94 -3.37 0.12; In 16: 1.56 3.05 -1.86; O 170: -0.37 2.74 -2.77", "about_this_form": ["This form came from a search for H on metal, which usually isn't the lowest at this charge: in r²SCAN a hydroxyl beside a metal–metal bond is often lower."], "atoms": [{"line": "O 1s of atom 133", "is": "the most changed O within 4 Å", "neighbours_(and_how_many_O_each_metal_has)": "Ga at 1.96 Å (5 O), In at 2.17 Å (5 O), In at 2.19 Å (5 O), In at 2.37 Å (6 O)", "from_the_defect_Å": 2.93, "in_the_perfect_film": "Ga at 1.93 Å (5 O), In at 2.12 Å (5 O), In at 2.20 Å (6 O), In at 2.33 Å (6 O)", "moved_from_there_Å": 0.21, "initial-state_shift_in_r²SCAN_eV": 0.04, "of_which_the_change_from_the_perfect_film_eV": 0.28, "shift_with_the_hole_eV": {"r²SCAN": -0.13, "LAK": -0.14, "HSE06": -0.11}}, {"line": "In 3d of atom 1", "is": "the nearest metal to an H on metal", "neighbours": "O at 2.06, 2.10 and 2.10 Å; H at 1.68 Å; nearest metal Ga at 3.39 Å", "from_the_defect_Å": 1.68, "in_the_perfect_film": "O at 2.04, 2.05, 2.11 and 2.11 Å; nearest metal Ga at 3.36 Å", "moved_from_there_Å": 0.17, "initial-state_shift_in_r²SCAN_eV": 0.46, "of_which_the_change_from_the_perfect_film_eV": -0.28, "shift_with_the_hole_eV": {"r²SCAN": 0.34, "LAK": 0.34, "HSE06": 0.34}}], "other_atoms_within_4_Å": {"columns": "the atom (and its neighbours), its distance from the defect in Å, its initial-state shift in r²SCAN, and the change in that from the perfect film, in eV", "rows": ["O 146 (In2Ga) 2.53 0.10 0.28", "O 141 (InGa2) 2.63 -0.04 -0.05", "O 178 (Ga3, was InGa2) 2.65 0.06 -0.09", "Ga 70 (5 O) 2.73 -0.02 0.20", "O 157 (In2Ga) 2.79 -0.25 -0.01", "In 28 (5 O) 2.80 0.11 0.23", "Ga 69 (4 O) 2.84 0.18 0.16", "O 108 (In2Ga) 2.84 0.05 -0.20", "O 150 (InGa2) 3.07 0.50 0.00", "O 147 (In2Ga) 3.18 0.27 -0.26", "Ga 43 (4 O) 3.36 -0.03 -0.02", "O 83 (InGa2) 3.43 0.54 0.06", "Ga 59 (4 O) 3.78 -0.06 0.05", "In 10 (5 O) 3.78 0.22 0.04", "O 90 (InGa2) 3.81 0.10 0.00", "O 123 (InGa2) 3.89 0.56 0.12", "In 16 (6 O) 3.90 -0.05 0.00", "O 170 (In4) 3.91 -0.21 0.14"]}, "initial-state_shifts_in_r²SCAN_of_the_cell's_108_O": {"mean_change_from_the_perfect_film_of_the_12_within_4_Å_eV": 0.02, "greatest_eV": {"here": 0.69, "at_the_same_sites_in_the_perfect_film": 1.08}, "number_over_+0.8_eV": {"here": 0, "at_the_same_sites_in_the_perfect_film": 2}}, "rough_addition_to_the_shifts_beside_the_defect_if_it_were_alone,_with_no_background_or_free_carriers,_as_a_point_charge_in_the_film's_calculated_static_permittivity_eV": -0.2, "mean_seconds_for_one_hole_on_16_vCPUs,_with_the_last_two_starting_from_r²SCAN's_orbitals": {"the start in PBEsol": 338, "r²SCAN": 568, "LAK": 800, "HSE06": 3256}, "run_times": ["r²SCAN ground state, with core levels and field gradients, in VASP, 2 runs (180 to 181 atoms): 651 to 663 s each on 16 vCPUs (AMD EPYC).", "single points with a core hole in r²SCAN, then LAK, then HSE06, in VASP, 2 runs (181 atoms): 4,646 to 5,284 s each on 16 vCPUs (AMD EPYC, Intel Xeon).", "LAK ground state, with core levels and field gradients, in VASP (181 atoms): 1,228 s on 16 vCPUs (AMD EPYC).", "HSE06 ground state, with core levels and field gradients, in VASP (181 atoms): 3,407 s on 16 vCPUs (AMD EPYC)."]}